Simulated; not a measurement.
{"formula": "Ni2IrPt", "space_group": "P4/mmm", "property": "electric field gradients and quadrupole couplings", "method": {"name": "r²SCAN", "program": "our DFT code", "known_error": "These runs use our DFT code's usual PAW data, as the ground state did."}, "notes": ["The gradients are for atoms at rest. Vzz is the tensor's principal value of largest size. A coupling is the size of eQVzz/h, for the isotope's tabulated quadrupole moment Q (Stone, IAEA, INDC(NDS)-0833, 2021).", "Spin–orbit coupling is left out, which can move the gradients at and beside Ir and Pt. In our tests it moved some heavy elements' by next to nothing, and Bi's in Bi₂Se₃ by over half.", "We haven't compared a gradient at Pt with measurement, so the known error doesn't cover it.", "The gradients are those of the magnetic state, whose order, uneven filling of the orbitals or slight distortion can give a site a gradient or an asymmetry that the structure's symmetry forbids. Where it makes a site's atoms differ, the largest is given. An NQR line leaves out the hyperfine field of that order, which would split it.", "The remaining notes are on the crystal's structure and ground state.", "r²SCAN can give a metal moments that are too large, or that the real one lacks, and can choose the wrong order."], "caution": "Some of these results are doubtful; see the notes after them.", "structure": {"cell": {"a": 2.681, "c": 7.116}, "sites": [["Ni", "2g", 0, 0, 0.2437], ["Ir", "1c", 0.5, 0.5, 0], ["Pt", "1d", 0.5, 0.5, 0.5]], "relaxed_in": "r²SCAN", "starting_structure": "a calculated one from the Alexandria database"}, "values": {"sites": {"Ni": {"Vzz_1e21_V_per_m2": 2.09, "asymmetry": 0.0, "isotope": "61Ni", "quadrupole_coupling_size_MHz": 8.17, "highest_NQR_line_MHz": 4.09}, "Ir": {"Vzz_1e21_V_per_m2": 7.64, "asymmetry": 0.0, "Vzz_axis": "along c", "isotope": "191Ir", "quadrupole_coupling_size_MHz": 151, "highest_NQR_line_MHz": 75.4}, "Pt": {"Vzz_1e21_V_per_m2": 6.77, "asymmetry": 0.0}}}, "ground_state": {"method": "r²SCAN", "program": "our DFT code", "energy_above_hull_meV_per_atom": 36, "magnetic_order": "antiferromagnetic"}, "notes_on_the_results": {"notes": ["By Löwdin's projections in our DFT code, Ir's d orbitals hold 7.99 electrons, and dxy + dx²−y² − (dxz + dyz)/2 − dz² is −0.08, with z along the axis of Vzz. These counts move charge from anions to cations, so they compare only between sites with like neighbours, and to about 0.03 electron. A positive imbalance makes Vzz more positive, but uneven p orbitals, which aren't counted, often outweigh it.", "The gradient at Pt is what is left of large parts that cancel.", "The gradient at Ir is less sure than the known error says.", "The gradient at Ni is less sure than the known error says. In our repeats of gradients over 0.3 × 10²¹ V/m² that passed our other checks, our DFT code's and VASP's sizes differed by over a quarter at 17 of 48 sites of Ni, against 4% of the sites of most other elements.", "At Ni and Pt, a coarser mesh of k-points may change the gradient by up to a quarter, or by 0.04 × 10²¹ V/m² where it is small."]}, "run_times": {"this_property": ["Our DFT code, r²SCAN single point with electric field gradients (8 atoms, 3,600 k-points, spin-polarised): 59 s on 16 vCPUs (Intel Xeon).", "Our DFT code, r²SCAN single point with electric field gradients on a coarser k-mesh as a check (8 atoms, 1,728 k-points, spin-polarised): 2.4 min on 4 vCPUs (Intel Xeon).", "Our DFT code, r²SCAN single point (8 atoms, 2,028 k-points, spin-polarised): 40 s on 16 vCPUs (AMD EPYC).", "Together these used 36 vCPU-minutes."]}}